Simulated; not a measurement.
{"formula": "NiCuAl2", "space_group": "P4/mmm", "property": "relaxed structure and formation energy", "method": {"name": "r²SCAN", "program": "dft", "known_error": "On alloys and other crystals with few anions or none in our tests, it missed measured formation enthalpies by 0.05 eV per atom and volumes by 1.5% on average. Its competing phases and elements may have used any of our builds. Put on one zero, their energies agreed within 0.13 meV per atom in nine of ten, but about one magnetic run in fifty ended in another state."}, "notes": ["A learned potential took the relaxation's first steps, and DFT finished it. No distortion of lower symmetry was looked for, except any that an order of spins or orbitals brings, so the crystal may be unstable against one.", "The hull is built from a list of measured and predicted phases of these elements, in the same method. Most of those were relaxed by a learned potential and then loosely by DFT, which in a few left the potential's cell as it was.", "In our tests the cohesive energies of 22 transition metals missed by 0.4 eV per atom on average, and a compound carries its elements' errors in proportion.", "The states at the Fermi level are averaged over about 0.1 eV.", "The formation energy is relative to ferromagnetic fcc Ni, fcc Cu and fcc Al.", "Our list of phases has no other structure of this formula, so none was compared."], "structure": {"cell": {"a": 2.893, "c": 5.867}, "sites": [["Ni", "1a", 0, 0, 0], ["Cu", "1b", 0, 0, 0.5], ["Al", "2h", 0.5, 0.5, 0.2388]], "relaxed_in": "r²SCAN", "before_relaxation": {"source": "a calculated one from the Alexandria database", "space_group": "P4/mmm", "cell": {"a": 2.876, "c": 6.127}, "sites": [["Ni", "1a", 0, 0, 0], ["Cu", "1b", 0, 0, 0.5], ["Al", "2h", 0.5, 0.5, 0.2363]]}}, "values": {"formation_energy_eV_per_atom": -0.47, "energy_above_hull_meV_per_atom": 19, "cohesive_energy_eV_per_atom": 4.4, "band_gap_eV": 0.0, "states_at_fermi_level_per_eV_per_atom": 0.22, "unenhanced_sommerfeld_coefficient_mJ_per_K2_per_mol_of_atoms": 0.51, "density_g_per_cm3": 5.96, "volume_Å3_per_atom": 12.28, "magnetic_order": "none", "dimensions_of_bonding": 3, "is_polar": false, "nearest_neighbours_Å": {"Ni–Al": 2.48, "Cu–Al": 2.56}, "neighbours": {"Ni": "8 Al at 2.48 Å, 4 Ni at 2.89 Å and 2 Cu at 2.93 Å", "Cu": "8 Al at 2.56 Å, 4 Cu at 2.89 Å and 2 Ni at 2.93 Å", "Al": "4 Ni at 2.48 Å, 4 Cu at 2.56 Å and 5 Al (1 at 2.80 and 4 at 2.89 Å)"}, "lowest_mixture_of_other_formulas": [{"formula": "Ni2Al3", "space_group": "P-3m1", "share_of_atoms": 0.526, "formation_energy_eV_per_atom": -0.64, "structure_is_from": "the Materials Project"}, {"formula": "Cu9Al4", "space_group": "P-43m", "share_of_atoms": 0.342, "formation_energy_eV_per_atom": -0.23, "structure_is_from": "the Materials Project"}, {"formula": "Ni3CuAl6", "space_group": "Pm", "share_of_atoms": 0.132, "formation_energy_eV_per_atom": -0.556, "structure_is_from": "our own calculations"}], "energy_above_that_mixture_meV_per_atom": 19}, "notes_on_the_results": {"notes": ["The relaxed crystal is itself among the listed phases, one from Alexandria.", "No lower state came from starting with parallel spins."]}, "run_times": {"relaxation_and_ground_state": ["The learned potential PET-OMat, first guess at the structure, which DFT may not use (4 atoms): 10 s on 4 vCPUs (AMD EPYC).", "r²SCAN single point, 4 runs (4 atoms): from 5 s (648 k-points, light settings) to 10 s (648 k-points, spin-polarised, light settings) on 4 vCPUs (AMD EPYC), summing to 28 s.", "r²SCAN relaxation (4 atoms, 810 k-points, 6 steps): 9 s on 4 vCPUs (AMD EPYC).", "r²SCAN relaxation (4 atoms, 4,096 k-points, 7 steps): 14 s on 16 vCPUs (AMD EPYC).", "r²SCAN single point with band energies (4 atoms, 968 k-points, bands at 378 k-points): 11 s on 4 vCPUs (AMD EPYC).", "Together these used 7.6 vCPU-minutes."]}}